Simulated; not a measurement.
{"formula": "AgCuCl4", "space_group": "C2/c", "property": "refractive index and optical absorption", "method": {"name": "r²SCAN+rVV10 by independent particles, moved to HSE06's gap, without excitons, local fields, phonons or spin–orbit coupling", "program": "dft", "known_error": "We have no test on magnets, and in our tests on 54 other crystals with direct gaps over 1.2 eV, it missed the refractive index measured below the gap by 3% on average."}, "notes": ["HSE06 can hold up moments and open a false gap in a compound of more than divalent copper that is really a metal.", "The onsets share the error of HSE06's gap. In our tests on 44 magnetic insulators of 3d metals, HSE06 missed the measured gap, mostly an edge of absorption, by 0.7 eV on average, and was usually too wide.", "The remaining notes are on the crystal's structure and ground state.", "r²SCAN binds monovalent Cu in halides too weakly against divalent Cu and the metal, by 0.3 to 0.5 eV for each Cu atom in our tests against measurement. So it makes the real CuCl, CuBr and CuI unstable, and halides with less Cu too stable.", "Without a U, the gap in r²SCAN+rVV10 of a compound with moments on an open d shell can be several times too narrow.", "r²SCAN+rVV10 can choose the wrong magnetic order, or give one to a crystal that really has none."], "caution": "Some of these results are doubtful; see the notes after them.", "structure": {"cell": {"a": 6.874, "b": 13.446, "c": 6.938, "beta": 120.29}, "sites": [["Ag", "4e", 0, 0.1759, 0.25], ["Cu", "4e", 0, 0.6784, 0.25], ["Cl", "8f", 0.2369, 0.1998, 0.7549], ["Cl", "8f", 0.2309, 0.4407, 0.7516]], "relaxed_in": "r²SCAN+rVV10", "starting_structure": "a calculated one from the Alexandria database"}, "values": {"refractive_index_at_long_wavelengths": 2.54, "electronic_permittivity": 6.97, "refractive_index_at_589_nm": 1.71, "refractive_index_at_589_nm_by_polarisation": {"along a": 0.71, "perpendicular to the ab plane": 1.81, "along b": 2.61}, "birefringence_at_long_wavelengths": 1.747, "birefringence_at_589_nm": 1.903, "abbe_number": null, "onset_of_direct_absorption_at_1_per_μm_eV": 1.6, "onset_above_band_gap_eV": 0.07, "onset_of_direct_absorption_at_10_per_μm_eV": 1.6, "direct_absorption_at_589_nm_per_μm": 27, "efficiency_of_an_ideal_solar_cell_0.5_μm_thick_by_direct_absorption_percent": 28.9}, "ground_state": {"method": "r²SCAN+rVV10", "program": "dft", "energy_above_hull_meV_per_atom": 13, "magnetic_order": "antiferromagnetic"}, "notes_on_the_results": {"notes": ["Every transition is moved up by 1.03 eV, which makes the least direct gap 1.60 eV, as in HSE06. The band gap in HSE06 is 1.53 eV, and without phonons nothing is absorbed between the two.", "The transition across r²SCAN+rVV10's least direct gap is weak: its Kane energy 2|p|²/m is 0.01 eV, as a mean over polarisations. No transition at that point up to 3.0 eV higher has a mean Kane energy of 1 eV. But absorption is strong just above that gap, so the transition across the least direct gap doesn't describe the edge.", "Some polarisation reaches 1 per μm at 1.60 eV, and at 2.10 eV all of them do, a spread of 0.50 eV. The first polarisation lies along a and the last perpendicular to the ab plane, 90° apart.", "Up to 9 eV, the mean ε₂, smoothed by 0.1 eV, has peaks of 21 at 1.7 eV, 4.3 at 3.5 eV and 1.8 at 4.8 eV.", "Light of 589 nm lies above the direct gap, so the index there is the real part of a complex one, which we haven't tested and which can change fast with the wavelength. The mean index doesn't rise from 656 nm to 486, where it is 1.73 and 1.70, so it has no Abbe number.", "The mean indices, the absorption, its onsets and the efficiency are from n and k averaged over the three principal polarisations, whose permittivities are the eigenvalues of the complex tensor. The electronic permittivity is the mean of those eigenvalues in the static limit, and so needn't be the mean index squared. At 589 nm the three polarisations have indices of 0.71, 1.81 and 2.61, and coefficients 4πk/λ of 59, 1.0 and 22 per μm. The onsets that are given for single polarisations are for linear ones, which needn't be these. Where the polarisations differ much, a real film or powder can be far from their mean, depending on its grains' size and orientation. For the first polarisation, ε₁ is negative, and a flat face would reflect 73% of the light, so the coefficient says how fast light dies away inside the crystal, and not how much of a beam is absorbed. Strong transitions at lower photon energies push at least one polarisation's ε₁ near or below zero there. Local fields and those transitions' lifetimes would move and weaken that resonance, so the values at this wavelength are only rough.", "Sunlight (AM1.5G) offers 28.1 mA/cm² above the band gap of 1.53 eV, of which a film 500 nm thick on a mirror, with no reflection at its front, absorbs 25.6 by direct transitions. With only the radiative loss of a perfect absorber with that gap, a film's efficiency would be 28.9%. That is as uncertain as the absorption near the edge.", "The shift exceeds the gap that it corrects, so the strength of the absorption near the edge is uncertain. Where that absorption is strong, the index is uncertain too, even at long wavelengths. In a magnet one shift for all transitions is crude, and those within an ion's own shell, which colour many such crystals, are missing. Its magnetic order, with its orbitals, has less symmetry than the given structure, and so adds to any difference between polarisations. Domains, or warmth, would average that part out. Local fields would lower the index and the absorption most for light polarised perpendicular to its chains.", "The remaining notes are on the crystal's structure and ground state.", "Learned potentials relaxed some other structures of this formula and put them higher, and DFT didn't calculate them, so one may still be lower.", "In its magnetic order, a distortion strains the crystal by up to 0.4% and shifts atoms by up to 0.01 Å, which is averaged out in the structure that is given."]}, "run_times": {"this_property": ["HSE06 single point with band energies (24 atoms, 18 k-points, bands at 7 k-points, spin-polarised): 99 s on 32 vCPUs (Intel Xeon).", "r²SCAN+rVV10 single point with independent-particle optics (24 atoms, 80 k-points, 40-point k-mesh for the optics, 235 bands, k·p interpolation between the k-points, spin-polarised): 1.9 min on 16 vCPUs (Intel Xeon).", "r²SCAN+rVV10 single point with independent-particle optics (24 atoms, 80 k-points, 1 k-point for the optics, 35 empty bands, spin-polarised): 4.0 min on 16 vCPUs (Intel Xeon).", "Together these used 2.5 vCPU-hours."]}}